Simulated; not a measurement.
{"formula": "Sc4Ir2Si", "space_group": "R-3m", "property": "optical response and colour of a metal", "method": {"name": "r²SCAN", "program": "dft", "known_error": "In our tests on 21 metals, its reflectance near 633 nm missed the measured one by 4 percentage points in the median, but by 19 to 28 in copper, TiN and AuAl₂, and in an earlier test by 38 in VN."}, "notes": ["The spectrum is that of independent particles, without local fields or spin–orbit coupling. The free electrons' damping isn't calculated, but taken as 0.1 eV. The transitions between bands are smeared by 0.1 eV, and their lifetimes, which would smooth peaks and dips, are left out.", "A reflectance is a flat surface's at normal incidence, and the colour is that of its mirror reflection in daylight. They and ε are means over polarisations. The film is free-standing and has that mean ε, and the sunlight is AM1.5G. The sphere is far smaller than the wavelength, and a value for a range is a mean over photon energy. The dip is the lowest clear local minimum from 390 to 750 nm, and its place is only rough.", "The lowest plasmon is taken as the first energy at which ε₁ rises through zero with an ε₂ under 2, or under 5 if that zero is sharp. The strongest peak of energy loss can lie far higher. Over 8 eV ε₁ often grazes zero, so the plasmon can be many eV wide, and another zero could have counted. Its energy hasn't been tested against measurement."], "values": {"unscreened_plasma_energy_of_free_electrons_eV": 2.58, "least_unscreened_plasma_energy_over_polarisations_eV": 2.47, "polarisation_of_plasmon_and_onset": "along c", "lowest_plasmon_eV": 12.98, "interband_onset_eV": null, "reflectance_percent": {"450 nm": 39, "550 nm": 47, "633 nm": 46, "650 nm": 48}, "permittivity_at_633_nm": {"ε1": 3.9, "ε2": 16}, "dip_in_reflectance": {"wavelength_nm": 440, "reflectance_percent": 39}, "interband_ε2": {"0.5 eV": 31, "0.75 eV": 19, "1 eV": 24, "1.25 eV": 28, "1.5 eV": 26, "2 eV": 16, "3 eV": 12, "5 eV": 13}, "colour_CIELAB": {"L*": 74, "a*": -2, "b*": 6, "C*": 7}, "sunlight_absorbed_by_an_opaque_piece_percent": 50, "daylight_through_a_10_nm_film_percent": 28, "width_of_hyperbolic_range_eV": 0.0, "absorption_of_a_small_sphere_in_water_um2_per_um3": {"400 to 700 nm": 14, "700 to 1350 nm": 4.5}, "mean_interband_ε2_from_800_to_2500_nm": 25}, "structure": {"cell": {"a": 4.533, "c": 22.174}, "sites": [["Sc", "6c", 0, 0, 0.1293], ["Sc", "6c", 0, 0, 0.3821], ["Ir", "6c", 0, 0, 0.2532], ["Si", "3a", 0, 0, 0]], "relaxed_in": "r²SCAN", "starting_structure": "a calculated one from the Alexandria database"}, "ground_state": {"method": "r²SCAN", "program": "dft", "energy_above_hull_meV_per_atom": 100, "magnetic_order": "none"}, "notes_on_the_results": {"notes": ["The free electrons' plasma energy is 2.58 eV (2.5 across c and 2.8 along c). The plasmon is given for light polarised along c, where the crystal conducts best. That polarisation's ε₁ first rises through zero at 0.60 eV, but with an ε₂ of 25 that is too damped to count as a plasmon. The lowest zero that is sharp, or has little loss, is the plasmon at 12.98 eV.", "Up to 8 eV, the mean ε₂ of the transitions between bands has local peaks of 29 at 1.3 eV and 17 at 4.0 eV. For light polarised along c, the ε₂ of the transitions between bands is already over 1 at 0.3 eV, the lowest energy that is looked at, so no onset is given. A clear window, in which it stays under 1 just above the plasmon, is looked for only where the plasmon lies under 5 eV.", "At 633 nm, depending on the polarisation, it reflects 49% across c and 40% along c, a contrast of 9 points.", "The absorption of a small sphere of it in water has no strong, clear peak between 0.5 and 5 eV, but rises to 42 μm² per μm³ by 5 eV. The sphere's plasmon needs ε₁ near −3.5 and a small ε₂.", "From 4.16 eV to 4.59 eV, ε₁ is negative for one polarisation and positive for another, and that is the widest of several such stretches. But to count as hyperbolic it has to be larger in size than ε₂ in both, and no such range is 0.05 eV wide. Within that stretch it comes nearest at 4.28 eV, where ε is 1.7 + 14i across c and −1.4 + 16i along c."]}, "run_times": {"this_property": ["r²SCAN single point with independent-particle optics (7 atoms, 500 k-points, 111 bands, k·p interpolation between the k-points): 48 s on 4 vCPUs (AMD EPYC)."]}}